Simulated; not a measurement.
{"fragment": "WO2Cl", "formula": "WO2Cl", "face": "W(110)", "about": "Part of a network of reactions for the thermal atomic layer deposition of W on itself. The slab was cut from the crystal at rev-vdW-DF2's lattice (a = 3.172 Å), and is 6.7 Å thick, with its lowest 50% of atoms held. In rev-vdW-DF2's tests of this slab with Cl, CO and an adatom, a finer k-mesh than the energies' moved an energy of adsorption by up to 0.04 eV (2.1%), a wider cell (where the site was the same) by 0.010 eV (0.5%), and more held layers by 0.02 eV (0.8%), where the percentages are of those energies' mean size.", "method": "Plane-wave PAW DFT. rev-vdW-DF2 made the structures and vibrations, from starts that learned potentials proposed, and r²SCAN+rVV10, optB88-vdW and RPBE are single points on those structures. optB88-vdW is close kin to rev-vdW-DF2, so their agreement shows little, and RPBE has no dispersion, so it binds large fragments too weakly. A star marks what is adsorbed. Each fragment is alone in its cell on a clean face, where a film that grows is crowded and rough. Energies are electronic, with no zero-point energy unless they say so. The slab is W64, with its lowest 32 atoms held, in a cell of 1.14 nm² by 25 Å, with a dipole correction. Its k-mesh is 3×3 for structures and 3×3 for energies, which are extrapolated from a Gaussian smearing of 0.2 eV. Each energy had a search for lower electronic states. rev-vdW-DF2's also tested for a magnet, and the other methods have spin only where it found one. Free molecules and solids were relaxed in rev-vdW-DF2 too, in cells and meshes of their own, and each method has one cutoff for them and the slab. Atoms count as bonded within 1.22 times the sum of their covalent radii plus 0.1 Å, and hollows of different stacking aren't told apart. Wavenumbers are with the slab held still, so by the reduced mass the stretch of a bond to one of its atoms is too low, by up to about half where that atom is much the lighter.", "search": "The learned potential PET-MAD relaxed 112 starts, which were made by docking it at random sites. It then tried 64 changes to the lowest. Another learned potential relaxed 144 more starts. DFT relaxed 5 of the proposed structures.", "known_errors": ["Against 9 binding energies of H, O and small molecules on Ru, Rh and Ir, derived from measurements, the mean absolute error was 0.33 eV (29% of the mean size) in rev-vdW-DF2, 0.49 (43%) in r²SCAN+rVV10, 0.33 (29%) in optB88-vdW and 0.29 (25%) in RPBE. In rev-vdW-DF2, all of them were too strong. RPBE's error is mostly that of NH₃ and two alkanes, which it binds too weakly or not at all. In rev-vdW-DF2, 7 differences between them of over 0.2 eV (0.61 on average) were 25% off, and 100% had the right sign. So rev-vdW-DF2 missed our pass mark (0.2 eV and 25%, with differences under 50% off and 85% right in sign). Trends between faces are barely tested. No measured case had a halogen, a precursor or a large ligand, or was on Mo or a compound.", "In all 26 whole reactions that were checked against tabulated enthalpies (of metal halides, carbonyls and RuO₄), all four methods put the way from the gaseous precursor to the film too far uphill, by a mean 1.6 to 1.9 eV a molecule (47% to 57% of the mean size). Their spread doesn't show this error, and how it's shared among the steps is unknown.", "A random 75 early fragments were searched again, about three times as hard and from another seed. In rev-vdW-DF2 that found a state over 0.1 eV lower (3% of a mean formation energy) in 6 of them, by at most 0.8 eV. The larger ones among them had had about 50 to 65 starts on PET-MAD, where later ones have 112."], "first_starts_that_became_something_else_on_PET-MAD": {"WO2* + Cl*": 7, "WOCl* + O*": 1}, "adsorption_energy_eV": {"reaction": "WO2Cl(g) → WO2Cl*", "unpaired_electrons_in_the_gas": 1, "rev-vdW-DF2": -5.33, "r²SCAN+rVV10": -5.78, "optB88-vdW": -5.27, "RPBE": -3.93, "range": "1.85 eV, 36% of their mean size (0.51 eV without RPBE)", "signs": "agree"}, "formation_energy_eV": {"reaction": "W(solid) + HCl(g) + 2 H2O(g) → WO2Cl* + 2.5 H2(g)", "rev-vdW-DF2": -3.56, "r²SCAN+rVV10": -3.78, "optB88-vdW": -3.85, "RPBE": -2.61, "range": "1.24 eV, 36% of their mean size (0.29 eV without RPBE)", "signs": "agree"}, "desorption": {"about": "Whole, by detailed balance with an ideal gas, assuming that every collision sticks with no barrier, on 15 sites a nm². It may react sooner. The adsorbate's atoms vibrate harmonically on a rigid slab, with imaginary modes and those under 50 cm⁻¹ raised to that, which understates the entropy of what is loosely bound.", "°C": [200, 300, 400], "rev-vdW-DF2_zero_point_change_on_adsorbing_eV": 0.02, "free_energy_of_adsorption_at_10_Pa_eV": {"rev-vdW-DF2": [-3.86, -3.56, -3.27], "r²SCAN+rVV10": [-4.31, -4.01, -3.72], "optB88-vdW": [-3.8, -3.51, -3.21], "RPBE": [-2.46, -2.16, -1.87]}, "log10_rate_constant_per_s": {"rev-vdW-DF2": [-37.4, -27.6, -20.8], "r²SCAN+rVV10": [-42.2, -31.6, -24.2], "optB88-vdW": [-36.8, -27.2, -20.4], "RPBE": [-22.5, -15.4, -10.4], "range": [19.7, 16.2, 13.8], "range_without_RPBE": [5.4, 4.4, 3.8]}}, "in_rev-vdW-DF2": {"bonded": "W to 4 W; O to 1 W; O to 3 W", "bonds_to_the_slab_Å": {"W1–W(s)": [2.6, 2.6, 2.87, 3.07], "O3–W(s)": [2.03], "O4–W(s)": [2.12, 2.13, 2.19]}, "own_bonds_Å": {"W1–Cl2": 2.3, "W1–O3": 1.83, "W1–O4": 2.2}, "bader_charge_e": -1.47, "bader_charges_e": {"W1": 1.22, "Cl2": -0.54, "O3": -1.0, "O4": -1.15}, "work_function_eV": {"clean": 5.02, "with_it": 5.37}, "d_band_centre_of_the_bonded_atoms_when_clean_eV": 0.0, "largest_move_of_a_slab_atom_Å": 0.22, "wavenumbers_cm-1": "48 65 100 119 155 217 291 351 358 408 464 701", "poses_and_their_eV_above_it_on_the_structures_mesh": [["W to 4 W; O to 1 W; O to 3 W", 0.0], ["W to 3 W; O to 1 W (×2)", 0.07], ["W to 4 W; O to 2 W; O to 1 W", 0.07]], "structure_Å": "W1 0.00 0.00 2.02; Cl2 1.31 -0.36 3.89; O3 -1.43 1.13 2.20; O4 0.47 -2.04 1.36; W(s) 1.05 1.31 0.03; W(s) 1.98 -1.29 0.07; W(s) -1.76 1.37 0.21; W(s) -0.91 -1.26 -0.06; W(s) 0.15 -3.81 0.09"}, "run_times": ["a search for a fragment's poses with the learned potential PET-MAD (68 atoms): 320 s on 16 vCPUs (Intel Xeon).", "relaxations with a learned potential, and not DFT (68 atoms): 16 s on one shared H100.", "rev-vdW-DF2 relaxation of a slab, 6 runs (64 to 68 atoms): 78 to 927 s each on 16 vCPUs (AMD EPYC, Intel Xeon).", "rev-vdW-DF2 single point on a slab, with a search for lower electronic states, 4 runs (64 to 68 atoms): 122 to 435 s each on 16 vCPUs (AMD EPYC, Intel Xeon).", "r²SCAN+rVV10 single point on a slab, with a search for lower electronic states, 2 runs (64 to 68 atoms): 151 to 214 s each on 16 vCPUs (AMD EPYC, Intel Xeon).", "optB88-vdW single point on a slab, with a search for lower electronic states, 2 runs (64 to 68 atoms): 45 to 131 s each on 16 vCPUs (AMD EPYC, Intel Xeon).", "RPBE single point on a slab, with a search for lower electronic states, 2 runs (64 to 68 atoms): 29 to 41 s each on 16 vCPUs (AMD EPYC).", "rev-vdW-DF2 force constants of an adsorbate by finite differences in the DFT code (68 atoms): 1,930 s on 16 vCPUs (Intel Xeon)."]}